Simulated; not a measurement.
{"formula": "NiPd4AlAs", "space_group": "P4/mmm", "property": "orbital make-up of the electronic states", "method": {"name": "r²SCAN, with Löwdin's projections of the states", "program": "our DFT code", "known_error": "In our tests on 61 crystals, our DFT code and VASP agreed within 0.05 eV on a centre and 1 point on a share nine times in ten, but another choice of orbitals often changes a share by 10 to 60% of itself, and typically moves a centre by 0.1 eV, or by 0.3 for an early metal's d and 0.7 for a metal's p."}, "notes": ["Our DFT code projects the states on free atoms' orbitals, made orthogonal by Löwdin's method, and our own script averages over energy, so counts and shares are approximate.", "A shell's centre is the mean energy of the middle 80% of its filled states, over all its element's atoms, and its marks are the means around their 10% and 90% points. Its count includes its share of the bonds, so a formally empty shell has one too.", "Energies are from the Fermi level, and states are counted down to −12 eV, or −17 for Al 3p, As 4s and As 4p. A shell may have gaps between its marks, so its centre is a mean and needn't be a level. Weight in a distant band can pull a mark far out, and the centre too.", "Densities of states are of both spins, and are converged to about 5%, except beside narrow peaks and in dips. Those at the Fermi level are averaged over about 0.1 eV, so beside a steep edge they take in its tail.", "The rest of the states lies in shells that aren't named, such as most elements' outer s, or in no orbital, as between the atoms. Most metals' empty p shells aren't projected on, so their neighbours' counts and shares take in part of that weight."], "structure": {"cell": {"a": 3.934, "c": 6.65}, "sites": [["Ni", "1a", 0, 0, 0], ["Pd", "4i", 0, 0.5, 0.2618], ["Al", "1c", 0.5, 0.5, 0], ["As", "1b", 0, 0, 0.5]], "relaxed_in": "r²SCAN", "starting_structure": "a calculated one from the Open Quantum Materials Database"}, "values": {"filled_shells": {"Ni 3d": {"electrons_per_atom": 8.9, "centre_eV": -1.27, "lower_mark_eV": -3.5, "upper_mark_eV": -0.6}, "Pd 4d": {"electrons_per_atom": 9.2, "centre_eV": -3.54, "lower_mark_eV": -5.5, "upper_mark_eV": -1.7}, "Al 3p": {"electrons_per_atom": 2.1, "centre_eV": -4.14, "lower_mark_eV": -6.5, "upper_mark_eV": -1.4}, "As 4s": {"electrons_per_atom": 1.6, "centre_eV": -12.27, "lower_mark_eV": -13.0, "upper_mark_eV": -5.1}, "As 4p": {"electrons_per_atom": 3.5, "centre_eV": -4.71, "lower_mark_eV": -6.7, "upper_mark_eV": -0.9}}, "states_at_the_fermi_level_per_eV_per_atom": 0.17, "mean_states_per_eV_per_atom_in_ranges_from_the_fermi_level": {"−1.5 to 0 eV": 1.06, "−0.3 to 0 eV": 0.15, "0 to 0.3 eV": 0.21, "0 to 1.5 eV": 0.39}, "shares_at_the_fermi_level_percent": {"Pd 4d": 37, "As 4p": 22, "Ni 3d": 21, "Al 3p": 8, "As 4s": 1, "the rest": 12}, "states_at_the_fermi_level_per_eV_per_atom_of_its_element": {"Ni 3d": 0.24, "Pd 4d": 0.11, "Al 3p": 0.09, "As 4s": 0.01, "As 4p": 0.25}}, "ground_state": {"method": "r²SCAN", "program": "our DFT code", "energy_above_hull_meV_per_atom": 35, "magnetic_order": "none"}, "notes_on_the_results": {"notes": ["Within 1.5 eV of the Fermi level the density of states, per eV and atom and averaged over about 0.1 eV, is highest (2.00) at −1.00 eV. It stays above half of that from −1.28 to −0.53 eV. Within 1.5 eV of the Fermi level it is lowest (0.15) at −0.10 eV."]}, "run_times": {"this_property": ["Our DFT code, r²SCAN single point with density of states (7 atoms, 486 k-points, 2,890-point k-mesh for the density of states): 32 s on 4 vCPUs (AMD EPYC)."]}}